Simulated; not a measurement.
{"material": "amorphous SiO₂/largely crystalline HfO₂ with an oxide layer of Ti", "family": "dipole layers between amorphous silica and largely crystalline hafnia", "design": {"dopant": "Ti", "codopant": null, "share": 50}, "added_cations_1e14_per_cm2": {"Ti": 7.26}, "method": "Learned potentials made this structure. NEP89 quenched the two films, and PET-MAD relaxed them, and then, with every mass set to 25 u, melted the middle of the stack at 5000 K, held it at 3200 K for 4.5 ps, cooled it to 1400 K in 9 ps and then to 100 K, and relaxed it. r²SCAN at 500 eV (PAW, Γ point, dipole correction) then relaxed it for up to 12 steps, towards 0.12 eV/Å. Atoms tagged 0 stayed where the potentials put them, and those tagged 2 moved as one body. The undoped stacks' and crystalline oxides' values were calculated beforehand in the DFT code, with the same PAW files. A threshold shift is the vacuum step of a blank, which is the same stack with a layer of HfO₂, less this stack's.", "check_against_measurements": "This method missed its check: for six elements, differences between mean shifts were 0.32 V off, where 0.25 was allowed and predicting no change gives 0.44. That supports a large change's direction, and not its size. The other quantities are unchecked. Measured with Ti alone, in other stacks: about +0.25 V for 1 nm of its oxide (Maeng et al., Applied Physics Letters 96, 082905, 2010).", "limits": "There is no silicon channel, gate metal or fixed charge, and the layer was put at the interface by hand. The potentials have no explicit long-range electrostatics. PET-MAD's energies favour large dipoles more than r²SCAN's do, so it probably exaggerates differences between layers. The slab's free faces can set its gap. The melt's height is fixed by an assumed volume for each oxide, which the added thickness mostly repeats.", "note": "This is one small glass. Its step scatters from glass to glass by 0.6 to 1.2 V, depending on the layer, so only the mean of many is a prediction. A state's shares are as the DFT code divides it among the atoms, and another division would give other shares.", "zero_of_the_shifts": "The blank only adds HfO₂ to HfO₂, which should shift nothing, yet its vacuum step lies 0.26 ± 0.05 V from that of the stack with no layer, for an unknown cause. So the zero of these shifts is unsure by about that much, and those from the blank were mostly more negative than the measured ones. This layer's mean shift is negative from the blank and positive from the stack with no layer, so the calculation doesn't show which way it moves a threshold.", "threshold_shift_of_all_cells_V": {"mean": -0.029, "standard_error": 0.062, "cells": 127, "mean_from_the_stack_with_no_layer": 0.234}, "r2SCAN": {"vacuum_step_hafnia_less_silica_eV": -1.519, "slab_gap_eV": 2.455, "highest_filled_state_shares": {"O": 0.94, "Si": 0.06, "Hf": 0.0, "Ti": 0.0}, "lowest_empty_state_shares": {"O": 0.22, "Si": 0.0, "Hf": 0.03, "Ti": 0.75}, "threshold_shift_V": -0.177, "largest_force_left_eV_per_angstrom": 0.073, "dopants": {"Ti": {"effective_coordination_number": 4.37, "oxygen_bond_angstrom": 1.865, "share_of_its_oxygens_on_Si": 0.29, "share_of_its_oxygens_on_Hf": 0.54}}, "Si_O_Si_bridges": 42, "oxygens_on_one_Si": 11, "O_O_bonds": 0}, "structure_from_the_learned_potentials": {"cell_angstrom": [10.5, 10.5, 29.0], "elements": "O O O O O Si Si O O O O O O O Si O O Si O O O Si Si Si Si O O Si O O O Si O Si O O O O O O O Si O O O Si O Si O O Si Si O O Si O Si O O Si Si O O O Si O Si O O Si O Si O O O O Hf Hf O Hf Hf O O O O O O O O Hf O O Hf Hf O Hf O Hf Hf O O O Hf O Hf Hf O Hf O Hf O O O O Hf O Hf Hf O Hf O Hf O Hf O O O O O O O O O O O O O O O Hf Hf Hf O O O O Ti O Ti O O O O Ti O Ti Ti O Ti Ti O Ti O O O O O O", "tags": "000100001100000111100001011101001111100100100110101111101101001110011110211212212211111222212122211111211222112122121222111211122212112221212112111111111111111111111111", "positions_angstrom": [[8.595, 2.858, 5.227], [7.49, 2.323, 7.537], [4.572, 2.184, 7.822], [8.323, 9.623, 12.452], [8.938, 7.068, 8.479], [7.246, 3.088, 6.128], [4.482, 1.883, 6.232], [7.182, 4.684, 6.411], [8.042, 3.66, 12.31], [1.804, 9.091, 10.359], [0.291, 10.341, 7.892], [3.583, 8.041, 5.775], [9.866, 8.601, 6.186], [5.073, 6.066, 6.339], [10.054, 2.414, 5.829], [10.276, 4.694, 11.568], [2.175, 6.088, 11.835], [4.119, 1.982, 9.364], [3.54, 5.098, 9.914], [5.875, 2.416, 5.548], [7.478, 7.368, 6.377], [3.532, 6.531, 6.379], [8.811, 2.454, 8.459], [0.442, 8.853, 11.178], [6.568, 6.095, 6.914], [8.763, 3.587, 9.614], [4.145, 10.272, 9.918], [4.893, 0.375, 11.242], [2.935, 6.519, 7.9], [3.856, 7.662, 10.172], [10.207, 0.818, 5.491], [3.209, 9.513, 6.363], [4.531, 6.312, 12.34], [9.522, 9.644, 13.513], [7.33, 8.18, 18.164], [1.671, 1.273, 13.863], [8.975, 1.129, 9.354], [2.65, 5.409, 5.566], [6.499, 6.269, 8.535], [5.362, 1.74, 10.437], [4.184, 0.282, 5.987], [2.167, 3.931, 6.107], [0.991, 5.764, 9.544], [8.343, 9.506, 8.004], [10.048, 2.59, 7.439], [7.689, 6.808, 9.533], [3.777, 0.627, 12.348], [9.527, 10.202, 8.901], [8.027, 5.742, 10.677], [0.786, 3.398, 5.403], [3.629, 6.282, 11.027], [3.259, 1.283, 13.71], [9.796, 9.386, 10.213], [2.724, 2.33, 9.857], [0.708, 5.923, 11.136], [2.064, 4.099, 7.741], [3.196, 9.007, 9.552], [4.936, 7.893, 17.976], [1.741, 9.798, 5.767], [8.766, 4.356, 11.037], [8.673, 8.107, 7.21], [3.147, 9.31, 7.965], [10.483, 7.32, 11.426], [5.918, 9.805, 11.815], [7.114, 8.716, 11.871], [3.262, 2.797, 5.702], [2.335, 5.307, 8.812], [7.241, 8.133, 10.357], [6.101, 4.313, 14.007], [7.706, 4.138, 13.838], [0.391, 9.588, 12.608], [0.245, 10.005, 6.302], [3.927, 2.764, 23.706], [7.719, 2.827, 19.902], [2.2, 4.63, 18.064], [1.485, 2.764, 23.767], [9.091, 1.183, 19.541], [2.635, 4.513, 23.341], [9.135, 8.013, 21.752], [1.138, 9.616, 18.46], [0.046, 6.262, 22.242], [9.176, 9.768, 23.702], [5.05, 6.318, 20.052], [10.27, 6.183, 20.074], [7.021, 8.848, 15.06], [5.042, 9.584, 20.051], [2.369, 2.008, 16.592], [9.175, 2.767, 23.705], [6.734, 2.765, 23.76], [2.634, 1.013, 23.34], [6.415, 1.016, 21.941], [7.765, 6.274, 19.695], [7.881, 4.515, 23.334], [3.61, 4.512, 19.626], [1.485, 9.761, 23.765], [0.048, 2.765, 22.236], [9.137, 1.021, 21.749], [1.121, 2.913, 18.048], [3.684, 0.878, 19.712], [7.716, 10.143, 19.479], [10.459, 2.738, 16.225], [0.196, 0.95, 18.136], [2.634, 8.012, 23.342], [5.351, 1.066, 18.496], [0.987, 6.27, 18.398], [5.296, 6.265, 22.232], [6.41, 4.516, 21.943], [7.881, 8.014, 23.334], [6.507, 6.637, 16.099], [0.715, 0.991, 15.528], [3.887, 1.016, 21.755], [2.219, 7.883, 18.126], [6.734, 6.266, 23.758], [3.928, 9.768, 23.712], [8.793, 8.184, 19.618], [3.886, 8.019, 21.755], [3.61, 7.906, 19.634], [7.884, 1.016, 23.332], [1.163, 1.014, 21.951], [0.05, 9.763, 22.236], [5.003, 2.884, 20.135], [8.879, 4.547, 19.663], [1.841, 7.463, 14.136], [5.297, 2.765, 22.233], [2.58, 2.554, 19.477], [10.082, 4.434, 18.01], [2.488, 6.218, 19.962], [1.161, 4.516, 21.955], [1.487, 6.262, 23.773], [3.93, 6.265, 23.709], [10.197, 9.833, 20.095], [6.735, 9.766, 23.76], [3.058, 0.071, 17.922], [2.435, 9.687, 20.074], [9.132, 4.521, 21.75], [3.883, 4.519, 21.752], [9.176, 6.264, 23.714], [10.341, 2.828, 20.016], [1.163, 8.009, 21.953], [6.234, 2.907, 18.446], [5.296, 9.766, 22.237], [6.317, 6.288, 18.244], [1.004, 9.562, 16.228], [6.412, 8.016, 21.943], [5.152, 2.642, 16.436], [4.374, 7.994, 14.668], [0.662, 7.878, 15.39], [8.154, 1.96, 17.628], [3.476, 6.665, 13.889], [8.445, 5.51, 14.268], [7.03, 7.449, 12.889], [9.505, 8.192, 14.405], [3.672, 5.312, 15.068], [6.133, 9.637, 18.506], [3.881, 0.427, 14.96], [7.73, 7.222, 14.545], [8.771, 3.352, 16.649], [3.825, 2.794, 13.821], [5.573, 8.324, 15.956], [4.7, 3.81, 14.989], [8.082, 3.076, 15.01], [4.09, 1.011, 16.649], [5.05, 4.607, 18.2], [0.563, 6.465, 16.369], [9.601, 0.353, 14.538], [10.193, 8.084, 18.261], [5.535, 10.03, 16.771], [7.556, 4.494, 17.789]]}, "structure_after_r2SCAN": {"cell_angstrom": [10.5, 10.5, 29.0], "elements": "O O O O O Si Si O O O O O O O Si O O Si O O O Si Si Si Si O O Si O O O Si O Si O O O O O O O Si O O O Si O Si O O Si Si O O Si O Si O O Si Si O O O Si O Si O O Si O Si O O O O Hf Hf O Hf Hf O O O O O O O O Hf O O Hf Hf O Hf O Hf Hf O O O Hf O Hf Hf O Hf O Hf O O O O Hf O Hf Hf O Hf O Hf O Hf O O O O O O O O O O O O O O O Hf Hf Hf O O O O Ti O Ti O O O O Ti O Ti Ti O Ti Ti O Ti O O O O O O", "tags": "000100001100000111100001011101001111100100100110101111101101001110011110211212212211111222212122211111211222112122121222111211122212112221212112111111111111111111111111", "positions_angstrom": [[8.595, 2.858, 5.227], [7.49, 2.323, 7.537], [4.572, 2.184, 7.822], [8.443, 9.694, 12.431], [8.938, 7.068, 8.479], [7.246, 3.088, 6.128], [4.482, 1.883, 6.232], [7.182, 4.684, 6.411], [8.104, 3.73, 12.319], [1.878, 9.102, 10.355], [0.291, 10.341, 7.892], [3.583, 8.041, 5.775], [9.866, 8.601, 6.186], [5.073, 6.066, 6.339], [10.054, 2.414, 5.829], [10.317, 4.728, 11.541], [2.225, 6.048, 11.837], [4.09, 1.978, 9.345], [3.54, 5.037, 9.903], [5.875, 2.416, 5.548], [7.478, 7.368, 6.377], [3.532, 6.531, 6.379], [8.811, 2.454, 8.459], [0.518, 8.902, 11.168], [6.568, 6.095, 6.914], [8.777, 3.596, 9.607], [4.284, 10.159, 9.913], [4.954, 0.367, 11.208], [2.935, 6.519, 7.9], [3.868, 7.598, 10.141], [10.207, 0.818, 5.491], [3.209, 9.513, 6.363], [4.608, 6.305, 12.295], [9.649, 9.783, 13.481], [7.577, 8.42, 18.099], [1.837, 1.425, 13.85], [8.963, 1.125, 9.353], [2.65, 5.409, 5.566], [6.499, 6.269, 8.535], [5.331, 1.767, 10.413], [4.184, 0.282, 5.987], [2.167, 3.931, 6.107], [1.016, 5.832, 9.546], [8.343, 9.506, 8.004], [10.048, 2.59, 7.439], [7.69, 6.825, 9.53], [3.828, 0.59, 12.314], [9.527, 10.202, 8.901], [8.057, 5.766, 10.667], [0.786, 3.398, 5.403], [3.658, 6.234, 11.01], [3.422, 1.365, 13.65], [9.851, 9.37, 10.19], [2.652, 2.16, 9.796], [0.753, 5.964, 11.146], [2.064, 4.099, 7.741], [3.255, 8.974, 9.54], [5.184, 8.123, 17.893], [1.741, 9.798, 5.767], [8.81, 4.386, 11.014], [8.673, 8.107, 7.21], [3.147, 9.31, 7.965], [10.575, 7.373, 11.491], [6.048, 9.896, 11.835], [7.222, 8.788, 11.86], [3.262, 2.797, 5.702], [2.335, 5.307, 8.812], [7.283, 8.168, 10.354], [6.256, 4.56, 14.029], [7.844, 4.293, 13.826], [0.498, 9.717, 12.558], [0.245, 10.005, 6.302], [4.182, 3.014, 23.627], [7.969, 3.069, 19.836], [2.465, 4.869, 17.991], [1.74, 3.014, 23.688], [9.349, 1.432, 19.452], [2.89, 4.763, 23.262], [9.39, 8.263, 21.673], [1.38, 9.845, 18.386], [0.301, 6.512, 22.163], [9.431, 10.018, 23.624], [5.308, 6.566, 19.977], [10.537, 6.408, 20.004], [7.236, 9.026, 14.964], [5.299, 9.834, 19.972], [2.602, 2.226, 16.485], [9.43, 3.017, 23.626], [6.989, 3.015, 23.681], [2.889, 1.263, 23.261], [6.67, 1.265, 21.863], [8.031, 6.52, 19.623], [8.136, 4.764, 23.255], [3.864, 4.749, 19.548], [1.74, 10.011, 23.686], [0.303, 3.015, 22.158], [9.392, 1.271, 21.67], [1.377, 3.169, 17.943], [3.923, 1.116, 19.639], [7.973, 10.404, 19.378], [10.685, 2.992, 16.134], [0.449, 1.184, 18.011], [2.889, 8.262, 23.264], [5.575, 1.309, 18.403], [1.252, 6.51, 18.334], [5.551, 6.515, 22.153], [6.666, 4.765, 21.864], [8.136, 8.264, 23.256], [6.767, 6.846, 16.056], [0.853, 1.181, 15.494], [4.142, 1.265, 21.676], [2.475, 8.13, 18.063], [6.99, 6.516, 23.679], [4.183, 10.017, 23.633], [9.038, 8.439, 19.542], [4.141, 8.269, 21.676], [3.866, 8.155, 19.562], [8.139, 1.265, 23.253], [1.418, 1.264, 21.872], [0.305, 10.012, 22.157], [5.255, 3.124, 20.059], [9.144, 4.788, 19.584], [2.067, 7.679, 14.018], [5.552, 3.015, 22.154], [2.831, 2.79, 19.376], [10.342, 4.687, 17.924], [2.749, 6.461, 19.885], [1.416, 4.766, 21.876], [1.742, 6.512, 23.694], [4.185, 6.515, 23.63], [10.448, 10.086, 20.008], [6.99, 10.016, 23.681], [3.293, 0.294, 17.854], [2.68, 9.933, 20.008], [9.387, 4.771, 21.671], [4.138, 4.769, 21.674], [9.431, 6.514, 23.635], [10.6, 3.07, 19.918], [1.418, 8.259, 21.875], [6.479, 3.135, 18.38], [5.551, 10.016, 22.158], [6.574, 6.518, 18.196], [1.221, 9.763, 16.168], [6.667, 8.266, 21.864], [5.345, 2.852, 16.346], [4.605, 8.072, 14.647], [0.901, 8.093, 15.3], [8.418, 2.194, 17.573], [3.654, 6.777, 13.861], [8.653, 5.638, 14.232], [7.141, 7.521, 12.882], [9.688, 8.341, 14.381], [3.736, 5.386, 15.009], [6.385, 9.882, 18.421], [4.061, 0.544, 14.917], [7.921, 7.358, 14.514], [8.999, 3.59, 16.576], [4.073, 2.852, 13.665], [5.804, 8.534, 15.896], [4.823, 3.93, 14.884], [8.226, 3.227, 14.991], [4.291, 1.228, 16.565], [5.307, 4.836, 18.133], [0.856, 6.697, 16.295], [9.756, 0.5, 14.502], [10.436, 8.303, 18.198], [5.803, 10.253, 16.689], [7.809, 4.73, 17.731]]}, "run_times": ["melt and quench of 2 cells with the learned potential PET-MAD, 64 runs (168 atoms): 2,288 to 5,323 s each on 4 vCPUs (AMD EPYC, Intel Xeon).", "r²SCAN relaxation, 128 runs (168 atoms): 71 to 881 s each on 16 vCPUs (AMD EPYC, Intel Xeon).", "HSE06 single point, 4 runs (168 atoms): 429 to 846 s each on 16 vCPUs (AMD EPYC, Intel Xeon)."]}